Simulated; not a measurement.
{"formula": "RbEuMo2O8", "space_group": "P4/nnc", "property": "refractive index and optical absorption", "method": {"name": "r²SCAN by independent particles, moved to HSE06's gap, without excitons, local fields, phonons or spin–orbit coupling", "program": "dft", "known_error": "We have no test on magnets, and in our tests on 54 other crystals with direct gaps over 1.2 eV, it missed the refractive index measured below the gap by 3% on average."}, "notes": ["Spin–orbit coupling, which is left out, splits a partly filled f shell, and may change the gap and this spectrum markedly.", "The onsets share the error of HSE06's gap. We have no test on trivalent europium, whose empty 4f level may set the gap, and in our tests on three chalcogenides of divalent europium, whose gaps start from 4f levels, HSE06 was 1 to 1.5 eV narrower than the measured gap.", "The remaining notes are on the crystal's structure and ground state.", "r²SCAN puts Eu's filled 4f levels too high, which narrows the gap of a compound of divalent Eu or closes it, and its volume can be 5% too small. It also binds trivalent Eu too weakly, by about 0.6 eV for each Eu atom beyond its usual error, in our test against measurement.", "Beside the open 4f shell of trivalent Ce, Eu or Yb, the gap in r²SCAN usually opens at the 4f levels, and was 4 to 8 times too narrow in our tests on five oxides.", "r²SCAN can choose the wrong magnetic order, or give one to a crystal that really has none."], "caution": "Some of these results are doubtful; see the notes after them.", "values": {"refractive_index_at_long_wavelengths": 1.91, "electronic_permittivity": 3.66, "refractive_index_at_589_nm": 1.96, "refractive_index_at_589_nm_by_polarisation": {"across c": 1.95, "along c": 1.98}, "birefringence_at_long_wavelengths": 0.023, "birefringence_at_589_nm": 0.025, "abbe_number": 22, "onset_of_direct_absorption_at_1_per_μm_eV": 3.13, "onset_above_band_gap_eV": 0.03, "onset_of_direct_absorption_at_10_per_μm_eV": 3.32, "direct_absorption_at_589_nm_per_μm": 0, "efficiency_of_an_ideal_solar_cell_0.5_μm_thick_by_direct_absorption_percent": 3.1}, "structure": {"origin_choice": 2, "cell": {"a": 6.302, "c": 9.475}, "sites": [["Rb", "2a", 0.25, 0.25, 0.25], ["Eu", "2b", 0.25, 0.25, 0.75], ["Mo", "4d", 0.25, 0.75, 0], ["O", "16k", 0.0527, 0.6405, 0.111]], "relaxed_in": "r²SCAN", "starting_structure": "a guess, made by putting other elements into another crystal's structure, and relaxing or resizing it with learned potentials"}, "ground_state": {"method": "r²SCAN", "program": "dft", "energy_above_hull_meV_per_atom": 0, "magnetic_order": "ferromagnetic", "kind_of_order_is_decided_in_this_method": false}, "notes_on_the_results": {"notes": ["Every transition is moved up by 2.52 eV, which makes the least direct gap 3.12 eV, as in HSE06. The band gap in HSE06 is 3.10 eV, and without phonons nothing is absorbed between the two.", "The transition across r²SCAN's least direct gap, at Γ, is weak: its Kane energy 2|p|²/m is 0.03 eV, as a mean over polarisations (0.05 across c and 0.00 along c). That is summed over the 2 transitions within about 0.03 eV of the lowest. No transition at that point up to 3.0 eV higher has a mean Kane energy of 1 eV.", "Some polarisation reaches 1 per μm at 3.12 eV, and at 3.27 eV all of them do, a spread of 0.16 eV. By axis, it is first reached at 3.12 eV across c and 3.27 eV along c.", "Up to 10 eV, the mean ε₂, smoothed by 0.1 eV, has peaks of 0.84 at 3.4 eV, 0.69 at 4.4 eV and 7.8 at 7.7 eV.", "Sunlight (AM1.5G) offers 1.4 mA/cm² above the band gap of 3.10 eV, of which a film 500 nm thick on a mirror, with no reflection at its front, absorbs 1.2. With only the radiative loss of a perfect absorber with that gap, a film's efficiency would be 3.1%. That is as uncertain as the absorption near the edge.", "The shift exceeds the gap that it corrects, so the strength of the absorption near the edge is uncertain. Where that absorption is strong, the index is uncertain too, even at long wavelengths. In a magnet one shift for all transitions is crude, and those within an ion's own shell, which colour many such crystals, are missing. r²SCAN misplaces the f levels of Eu, so the transitions from or to them are unreliable.", "The remaining notes are on the crystal's structure and ground state.", "Its Eu has a moment of about 6 μB, which marks it as trivalent, or nearly so. The real trivalent ion has no moment in its ground state, since its orbital moment, which is left out here, cancels its spin. r²SCAN also puts its one empty majority-spin 4f level at or just above the Fermi level, which closes any real gap or makes it far too narrow.", "The magnetic order is undecided, since the lowest states are too close to rank with confidence."]}, "run_times": {"this_property": ["HSE06 single point (24 atoms, 32 k-points, spin-polarised): 56 s on 16 vCPUs (Intel Xeon).", "r²SCAN single point with independent-particle optics (24 atoms, 100 k-points, 50-point k-mesh for the optics, 230 bands, k·p interpolation between the k-points, spin-polarised): 2.3 min on 16 vCPUs (Intel Xeon).", "r²SCAN single point with independent-particle optics (24 atoms, 100 k-points, 1 k-point for the optics, 76 empty bands, spin-polarised): 20 s on 16 vCPUs (AMD EPYC).", "Together these used 57 vCPU-minutes."]}}